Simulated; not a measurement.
{"formula": "Zr6Co2Ir", "space_group": "Immm", "property": "optical response and colour of a metal", "method": {"name": "r²SCAN", "program": "dft", "known_error": "In our tests on 21 metals, its reflectance near 633 nm missed the measured one by 4 percentage points in the median, but by 19 to 28 in copper, TiN and AuAl₂, and in an earlier test by 38 in VN."}, "notes": ["The spectrum is that of independent particles, without local fields or spin–orbit coupling. The free electrons' damping isn't calculated, but taken as 0.1 eV. The transitions between bands are smeared by 0.1 eV, and their lifetimes, which would smooth peaks and dips, are left out.", "A reflectance is a flat surface's at normal incidence, and the colour is that of its mirror reflection in daylight. They and ε are means over polarisations. The film is free-standing and has that mean ε, and the sunlight is AM1.5G. The sphere is far smaller than the wavelength, and a value for a range is a mean over photon energy.", "The lowest plasmon is taken as the first energy at which ε₁ rises through zero with an ε₂ under 2, or under 5 if that zero is sharp. The strongest peak of energy loss can lie far higher. Over 8 eV ε₁ often grazes zero, so the plasmon can be many eV wide, and another zero could have counted. Its energy hasn't been tested against measurement.", "The remaining notes are on the crystal's structure and ground state.", "r²SCAN puts the magnetic metals Cr, Fe and Co too low in energy beside many of their compounds, so one that has been made can seem unstable, most of all where that element is among its competing phases."], "structure": {"cell": {"a": 8.64, "b": 8.681, "c": 9.106}, "sites": [["Zr", "8l", 0, 0.308, 0.2376], ["Zr", "8m", 0.1986, 0, 0.1703], ["Zr", "8n", 0.2914, 0.319, 0], ["Co", "4g", 0, 0.1544, 0], ["Co", "4i", 0, 0, 0.3652], ["Ir", "2b", 0, 0.5, 0.5], ["Ir", "2d", 0.5, 0, 0.5]], "relaxed_in": "r²SCAN", "starting_structure": "a calculated one from the Alexandria database"}, "values": {"unscreened_plasma_energy_of_free_electrons_eV": 2.12, "least_unscreened_plasma_energy_over_polarisations_eV": 1.8, "polarisation_of_plasmon_and_onset": "along a", "lowest_plasmon_eV": 17.51, "interband_onset_eV": null, "reflectance_percent": {"450 nm": 56, "550 nm": 58, "633 nm": 58, "650 nm": 58}, "permittivity_at_633_nm": {"ε1": 2.5, "ε2": 28}, "interband_ε2": {"0.5 eV": 71, "0.75 eV": 51, "1 eV": 41, "1.25 eV": 38, "1.5 eV": 32, "2 eV": 28, "3 eV": 17, "5 eV": 11}, "colour_CIELAB": {"L*": 81, "a*": -1, "b*": 2, "C*": 2}, "sunlight_absorbed_by_an_opaque_piece_percent": 40, "daylight_through_a_10_nm_film_percent": 16, "width_of_hyperbolic_range_eV": 0.0, "absorption_of_a_small_sphere_in_water_um2_per_um3": {"400 to 700 nm": 12, "700 to 1350 nm": 3.9}, "mean_interband_ε2_from_800_to_2500_nm": 45}, "ground_state": {"method": "r²SCAN", "program": "dft", "energy_above_hull_meV_per_atom": 51, "magnetic_order": "none"}, "notes_on_the_results": {"notes": ["The free electrons' plasma energy is 2.12 eV (2.4 along a, 1.8 along b and 2.1 along c). The plasmon is given for light polarised along a, where the crystal conducts best. That polarisation's ε₁ first rises through zero at 0.42 eV, but with an ε₂ of 66 that is too damped to count as a plasmon. The lowest zero that is sharp, or has little loss, is the plasmon at 17.51 eV.", "For light polarised along a, the ε₂ of the transitions between bands is already over 1 at 0.3 eV, the lowest energy that is looked at, so no onset is given. A clear window, in which it stays under 1 just above the plasmon, is looked for only where the plasmon lies under 5 eV.", "At 633 nm, by axis, ε is 4.8 + 27i along a, 4.8 + 27i along b and −2.0 + 30i along c. Depending on the polarisation, it reflects 56% along a, 56% along b and 61% along c, a contrast of 5 points.", "The absorption of a small sphere of it in water has no strong, clear peak between 0.5 and 5 eV, but rises to 51 μm² per μm³ by 5 eV. The sphere's plasmon needs ε₁ near −3.5 and a small ε₂.", "From 1.72 eV to 2.38 eV, ε₁ is negative for one polarisation and positive for another, and that is the widest of several such stretches. But to count as hyperbolic it has to be larger in size than ε₂ in both, and no such range is 0.05 eV wide. Within that stretch it comes nearest at 2.19 eV, where ε is 0.89 + 27i along a, 4.3 + 27i along b and −4.1 + 26i along c."]}, "run_times": {"this_property": ["r²SCAN single point with independent-particle optics (18 atoms, 192 k-points, 48-point k-mesh for the optics, 314 bands, k·p interpolation between the k-points): 1.9 min on 16 vCPUs (Intel Xeon)."]}}